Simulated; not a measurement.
{"series": "On LaCl₃(10-10), one La atom takes one Br after another", "what_changes": "their number", "about": "These values are gathered from the members' own records, and the series may have further members that aren't given here. A pair of members is compared in the methods that have both. The methods disagree on it if two put it in opposite orders, each by more than any stated margin, and it's otherwise too close to tell if one is within that margin. Signs are counted likewise. A percentage is null where the mean size is within the margin. Agreement between methods doesn't show that they're right.", "quantities": [{"quantity": "the energy to take up the last ligand from its acid, in eV", "methods_and_checks": ["A model of a step in thermal atomic layer etching. Materials and reagents are varied systematically, so this pair needn't be a known or workable etch. Each value is the energy of its equation's right side less the left, so a large positive one is a very unfavourable step. What isn't in square brackets is a gas. Each gas is the one written molecule, though some would condense or form dimers, as those of Al and Ga do strongly. Plane-wave PAW DFT, with no zero-point terms. Learned potentials proposed the structures, r²SCAN+rVV10 converged them, and any other method is a single point on those. RPBE has no dispersion term, so can put a state that dispersion binds, as it does a large adsorbed molecule, far too high. This sort missed our check against the temperatures at which chlorosilanes and TiCl₄ begin to etch fluoride powders, which tests only an order. Over 17 cases, the energy of an atom's whole removal from one flat face in r²SCAN+rVV10 put 28 of 38 like pairs (74%) in the measured order, where the mark was 75% and chance gives 50%. Those cases rest on seven slabs, and no other ligand or sort of surface was tested. With two or more ligands on the atom, one search alone can miss a far lower form. "], "members": [{"member": "1", "note": "[surface] + HBr → [La with 1 Br] + HCl.", "r²SCAN+rVV10": -0.09, "HSE06-D3(BJ)": -0.14, "rev-vdW-DF2": -0.07, "RPBE": -0.05, "ωB97M-V": -0.09}, {"member": "2", "note": "[La with 1 Br] + HBr → [La with 2 Br] + HCl.", "r²SCAN+rVV10": -0.09, "HSE06-D3(BJ)": -0.14, "rev-vdW-DF2": -0.07, "RPBE": -0.04, "ωB97M-V": -0.09}, {"member": "3", "note": "[La with 2 Br] + HBr → [La with 3 Br] + HCl.", "r²SCAN+rVV10": -0.02, "HSE06-D3(BJ)": -0.1, "rev-vdW-DF2": 0.0, "RPBE": 0.05, "ωB97M-V": -0.03}], "agreement": {"margin": 0.03, "all methods but RPBE": {"on_each_member's_sign": {"agree": 2, "disagree": 0, "too_close_to_tell": 1}, "on_each_pair's_order": {"agree": 2, "disagree": 0, "too_close_to_tell": 1}}, "all methods": {"on_each_member's_sign": {"agree": 2, "disagree": 1}, "on_each_pair's_order": {"agree": 2, "disagree": 0, "too_close_to_tell": 1}}, "HSE06-D3(BJ) against r²SCAN+rVV10": {"on_each_member's_sign": {"agree": 2, "disagree": 0, "too_close_to_tell": 1}, "on_each_pair's_order": {"agree": 2, "disagree": 0, "too_close_to_tell": 1}, "mean_difference": -0.06, "mean_absolute_difference_as_percent_of_the_mean_size": 90.0, "mean_absolute_difference_in_changes_between_members_as_percent_of_their_mean_size": 42.9}, "rev-vdW-DF2 against r²SCAN+rVV10": {"on_each_member's_sign": {"agree": 2, "disagree": 0, "too_close_to_tell": 1}, "on_each_pair's_order": {"agree": 2, "disagree": 0, "too_close_to_tell": 1}, "mean_difference": 0.02, "mean_absolute_difference_as_percent_of_the_mean_size": 30.0, "mean_absolute_difference_in_changes_between_members_as_percent_of_their_mean_size": 0.0}, "ωB97M-V against r²SCAN+rVV10": {"on_each_member's_sign": {"agree": 2, "disagree": 0, "too_close_to_tell": 1}, "on_each_pair's_order": {"agree": 2, "disagree": 0, "too_close_to_tell": 1}, "mean_difference": -0.00333, "mean_absolute_difference_as_percent_of_the_mean_size": 5.0, "mean_absolute_difference_in_changes_between_members_as_percent_of_their_mean_size": 14.3}, "RPBE against r²SCAN+rVV10": {"on_each_member's_sign": {"agree": 2, "disagree": 0, "too_close_to_tell": 1}, "on_each_pair's_order": {"agree": 2, "disagree": 0, "too_close_to_tell": 1}, "mean_difference": 0.0533, "mean_absolute_difference_as_percent_of_the_mean_size": 80.0, "mean_absolute_difference_in_changes_between_members_as_percent_of_their_mean_size": 42.9}}}, {"quantity": "the energy for the atom to leave with its ligands, in eV", "methods_and_checks": ["A model of a step in thermal atomic layer etching. Materials and reagents are varied systematically, so this pair needn't be a known or workable etch. Each value is the energy of its equation's right side less the left, so a large positive one is a very unfavourable step. What isn't in square brackets is a gas. Each gas is the one written molecule, though some would condense or form dimers, as those of Al and Ga do strongly. Plane-wave PAW DFT, with no zero-point terms. Learned potentials proposed the structures, r²SCAN+rVV10 converged them, and any other method is a single point on those. RPBE has no dispersion term, so can put a state that dispersion binds, as it does a large adsorbed molecule, far too high. This sort missed our check against the temperatures at which chlorosilanes and TiCl₄ begin to etch fluoride powders, which tests only an order. Over 17 cases, the energy of an atom's whole removal from one flat face in r²SCAN+rVV10 put 28 of 38 like pairs (74%) in the measured order, where the mark was 75% and chance gives 50%. Those cases rest on seven slabs, and no other ligand or sort of surface was tested. With two or more ligands on the atom, one search alone can miss a far lower form. "], "members": [{"member": "1", "note": "[La with 1 Br] → [vacancy] + LaCl₂Br.", "r²SCAN+rVV10": 4.96, "HSE06-D3(BJ)": 5.17, "rev-vdW-DF2": 4.54, "RPBE": 2.21, "ωB97M-V": 5.47}, {"member": "2", "note": "[La with 2 Br] → [vacancy] + LaClBr₂.", "r²SCAN+rVV10": 4.99, "HSE06-D3(BJ)": 5.24, "rev-vdW-DF2": 4.56, "RPBE": 2.21, "ωB97M-V": 5.51}, {"member": "3", "note": "[La with 3 Br] → [vacancy] + LaBr₃.", "r²SCAN+rVV10": 4.95, "HSE06-D3(BJ)": 5.26, "rev-vdW-DF2": 4.53, "RPBE": 2.12, "ωB97M-V": 5.48}], "agreement": {"margin": 0.03, "all methods but RPBE": {"on_each_member's_sign": {"agree": 3, "disagree": 0}, "on_each_pair's_order": {"agree": 0, "disagree": 0, "too_close_to_tell": 3}}, "all methods": {"on_each_member's_sign": {"agree": 3, "disagree": 0}, "on_each_pair's_order": {"agree": 0, "disagree": 1, "too_close_to_tell": 2}}, "HSE06-D3(BJ) against r²SCAN+rVV10": {"on_each_member's_sign": {"agree": 3, "disagree": 0}, "on_each_pair's_order": {"agree": 0, "disagree": 0, "too_close_to_tell": 3}, "mean_difference": 0.257, "mean_absolute_difference_as_percent_of_the_mean_size": 5.2, "mean_absolute_difference_in_changes_between_members_as_percent_of_their_mean_size": null}, "rev-vdW-DF2 against r²SCAN+rVV10": {"on_each_member's_sign": {"agree": 3, "disagree": 0}, "on_each_pair's_order": {"agree": 0, "disagree": 0, "too_close_to_tell": 3}, "mean_difference": -0.423, "mean_absolute_difference_as_percent_of_the_mean_size": 8.5, "mean_absolute_difference_in_changes_between_members_as_percent_of_their_mean_size": null}, "ωB97M-V against r²SCAN+rVV10": {"on_each_member's_sign": {"agree": 3, "disagree": 0}, "on_each_pair's_order": {"agree": 0, "disagree": 0, "too_close_to_tell": 3}, "mean_difference": 0.52, "mean_absolute_difference_as_percent_of_the_mean_size": 10.5, "mean_absolute_difference_in_changes_between_members_as_percent_of_their_mean_size": null}, "RPBE against r²SCAN+rVV10": {"on_each_member's_sign": {"agree": 3, "disagree": 0}, "on_each_pair's_order": {"agree": 1, "disagree": 0, "too_close_to_tell": 2}, "mean_difference": -2.79, "mean_absolute_difference_as_percent_of_the_mean_size": 56.1, "mean_absolute_difference_in_changes_between_members_as_percent_of_their_mean_size": null}}}, {"quantity": "the energy of the whole removal from this site, in eV", "methods_and_checks": ["A model of a step in thermal atomic layer etching. Materials and reagents are varied systematically, so this pair needn't be a known or workable etch. Each value is the energy of its equation's right side less the left, so a large positive one is a very unfavourable step. What isn't in square brackets is a gas. Each gas is the one written molecule, though some would condense or form dimers, as those of Al and Ga do strongly. Plane-wave PAW DFT, with no zero-point terms. Learned potentials proposed the structures, r²SCAN+rVV10 converged them, and any other method is a single point on those. RPBE has no dispersion term, so can put a state that dispersion binds, as it does a large adsorbed molecule, far too high. This sort missed our check against the temperatures at which chlorosilanes and TiCl₄ begin to etch fluoride powders, which tests only an order. Over 17 cases, the energy of an atom's whole removal from one flat face in r²SCAN+rVV10 put 28 of 38 like pairs (74%) in the measured order, where the mark was 75% and chance gives 50%. Those cases rest on seven slabs, and no other ligand or sort of surface was tested. With two or more ligands on the atom, one search alone can miss a far lower form. "], "members": [{"member": "1", "note": "[surface] + HBr → [vacancy] + LaCl₂Br + HCl.", "r²SCAN+rVV10": 4.87, "HSE06-D3(BJ)": 5.03, "rev-vdW-DF2": 4.47, "RPBE": 2.16, "ωB97M-V": 5.38}, {"member": "2", "note": "[surface] + 2 HBr → [vacancy] + LaClBr₂ + 2 HCl.", "r²SCAN+rVV10": 4.81, "HSE06-D3(BJ)": 4.95, "rev-vdW-DF2": 4.43, "RPBE": 2.12, "ωB97M-V": 5.33}, {"member": "3", "note": "[surface] + 3 HBr → [vacancy] + LaBr₃ + 3 HCl.", "r²SCAN+rVV10": 4.75, "HSE06-D3(BJ)": 4.88, "rev-vdW-DF2": 4.39, "RPBE": 2.08, "ωB97M-V": 5.28}], "agreement": {"margin": 0.03, "all methods but RPBE": {"on_each_member's_sign": {"agree": 3, "disagree": 0}, "on_each_pair's_order": {"agree": 3, "disagree": 0}}, "all methods": {"on_each_member's_sign": {"agree": 3, "disagree": 0}, "on_each_pair's_order": {"agree": 3, "disagree": 0}}, "HSE06-D3(BJ) against r²SCAN+rVV10": {"on_each_member's_sign": {"agree": 3, "disagree": 0}, "on_each_pair's_order": {"agree": 3, "disagree": 0}, "mean_difference": 0.143, "mean_absolute_difference_as_percent_of_the_mean_size": 3.0, "mean_absolute_difference_in_changes_between_members_as_percent_of_their_mean_size": 25.0}, "rev-vdW-DF2 against r²SCAN+rVV10": {"on_each_member's_sign": {"agree": 3, "disagree": 0}, "on_each_pair's_order": {"agree": 3, "disagree": 0}, "mean_difference": -0.38, "mean_absolute_difference_as_percent_of_the_mean_size": 7.9, "mean_absolute_difference_in_changes_between_members_as_percent_of_their_mean_size": 33.3}, "ωB97M-V against r²SCAN+rVV10": {"on_each_member's_sign": {"agree": 3, "disagree": 0}, "on_each_pair's_order": {"agree": 3, "disagree": 0}, "mean_difference": 0.52, "mean_absolute_difference_as_percent_of_the_mean_size": 10.8, "mean_absolute_difference_in_changes_between_members_as_percent_of_their_mean_size": 16.7}, "RPBE against r²SCAN+rVV10": {"on_each_member's_sign": {"agree": 3, "disagree": 0}, "on_each_pair's_order": {"agree": 3, "disagree": 0}, "mean_difference": -2.69, "mean_absolute_difference_as_percent_of_the_mean_size": 55.9, "mean_absolute_difference_in_changes_between_members_as_percent_of_their_mean_size": 33.3}}}, {"quantity": "the energy of the whole removal from the bulk crystal, in eV", "methods_and_checks": ["A model of a step in thermal atomic layer etching. Materials and reagents are varied systematically, so this pair needn't be a known or workable etch. Each value is the energy of its equation's right side less the left, so a large positive one is a very unfavourable step. What isn't in square brackets is a gas. Each gas is the one written molecule, though some would condense or form dimers, as those of Al and Ga do strongly. Plane-wave PAW DFT, with no zero-point terms. Learned potentials proposed the structures, r²SCAN+rVV10 converged them, and any other method is a single point on those. RPBE has no dispersion term, so can put a state that dispersion binds, as it does a large adsorbed molecule, far too high. This sort missed our check against the temperatures at which chlorosilanes and TiCl₄ begin to etch fluoride powders, which tests only an order. Over 17 cases, the energy of an atom's whole removal from one flat face in r²SCAN+rVV10 put 28 of 38 like pairs (74%) in the measured order, where the mark was 75% and chance gives 50%. Those cases rest on seven slabs, and no other ligand or sort of surface was tested. With two or more ligands on the atom, one search alone can miss a far lower form. "], "members": [{"member": "1", "note": "[La's share of the crystal] + HBr → LaCl₂Br + HCl.", "r²SCAN+rVV10": 3.43, "HSE06-D3(BJ)": 3.58, "rev-vdW-DF2": 3.15, "RPBE": 1.45, "ωB97M-V": 3.74}, {"member": "2", "note": "[La's share of the crystal] + 2 HBr → LaClBr₂ + 2 HCl.", "r²SCAN+rVV10": 3.37, "HSE06-D3(BJ)": 3.5, "rev-vdW-DF2": 3.11, "RPBE": 1.41, "ωB97M-V": 3.69}, {"member": "3", "note": "[La's share of the crystal] + 3 HBr → LaBr₃ + 3 HCl.", "r²SCAN+rVV10": 3.31, "HSE06-D3(BJ)": 3.43, "rev-vdW-DF2": 3.07, "RPBE": 1.37, "ωB97M-V": 3.63}], "agreement": {"margin": 0.03, "all methods but RPBE": {"on_each_member's_sign": {"agree": 3, "disagree": 0}, "on_each_pair's_order": {"agree": 3, "disagree": 0}}, "all methods": {"on_each_member's_sign": {"agree": 3, "disagree": 0}, "on_each_pair's_order": {"agree": 3, "disagree": 0}}, "HSE06-D3(BJ) against r²SCAN+rVV10": {"on_each_member's_sign": {"agree": 3, "disagree": 0}, "on_each_pair's_order": {"agree": 3, "disagree": 0}, "mean_difference": 0.133, "mean_absolute_difference_as_percent_of_the_mean_size": 4.0, "mean_absolute_difference_in_changes_between_members_as_percent_of_their_mean_size": 25.0}, "rev-vdW-DF2 against r²SCAN+rVV10": {"on_each_member's_sign": {"agree": 3, "disagree": 0}, "on_each_pair's_order": {"agree": 3, "disagree": 0}, "mean_difference": -0.26, "mean_absolute_difference_as_percent_of_the_mean_size": 7.7, "mean_absolute_difference_in_changes_between_members_as_percent_of_their_mean_size": 33.3}, "ωB97M-V against r²SCAN+rVV10": {"on_each_member's_sign": {"agree": 3, "disagree": 0}, "on_each_pair's_order": {"agree": 3, "disagree": 0}, "mean_difference": 0.317, "mean_absolute_difference_as_percent_of_the_mean_size": 9.4, "mean_absolute_difference_in_changes_between_members_as_percent_of_their_mean_size": 8.3}, "RPBE against r²SCAN+rVV10": {"on_each_member's_sign": {"agree": 3, "disagree": 0}, "on_each_pair's_order": {"agree": 3, "disagree": 0}, "mean_difference": -1.96, "mean_absolute_difference_as_percent_of_the_mean_size": 58.2, "mean_absolute_difference_in_changes_between_members_as_percent_of_their_mean_size": 33.3}}}]}